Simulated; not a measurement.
{"formula": "Cu2PuCl6", "space_group": "P2_1/c", "property": "magnetic ground state among collinear orders", "method": {"name": "r²SCAN+U+rVV10 (U = 3 eV on Cu)", "program": "dft", "known_error": "It can choose the wrong order, or give one to a crystal that really has none, and on three antiferromagnets of divalent Cu in our tests, r²SCAN with a U made the strongest coupling 1.3 to 1.9 times the measured one."}, "notes": ["The moments are spins alone, and a site's is that within a sphere whose radius is about 0.4 of its atom's shortest bond.", "A label such as Cl2 counts that element's sites, in the structure's order.", "The values with spin–orbit coupling rest on a further run, with no atom moved and the spins started along c. All the others leave it out. A small change in an actinide's spin doesn't show that the coupling matters little.", "A partly filled 5f shell has several states in r²SCAN, and a calculation can end in one that is up to 0.1 eV per atom above the lowest, with another gap and another ranking of the magnetic orders.", "The moments on plutonium are the spins alone, without the orbital moment, which opposes the spin and is usually as large or larger. The real moments on plutonium, and their order, may be quite different, or they may vanish.", "r²SCAN puts the filled 5f levels of plutonium too high and the empty ones too low, so the real gap may be much wider than r²SCAN's, as it was by 1.5 to 2 eV in our tests of three dioxides."], "caution": "Some of these results are doubtful; see the notes after them.", "values": {"magnetic_order": "ferromagnetic", "kind_of_order_is_decided_in_this_method": false, "net_moment_μB_per_formula_unit": 4.0, "magnetisation_T": 0.22, "site_moments_μB": {"Cu": -0.05, "Pu": 3.97, "Cl2": -0.03}, "with_spin_orbit": {"sizes_of_spin_moments_μB": {"Pu": 3.76}, "net_spin_moment_μB_per_formula_unit": 3.85}, "without_it_on_the_same_k_points": {"sizes_of_spin_moments_μB": {"Pu": 3.97}, "net_spin_moment_μB_per_formula_unit": 4.0}, "list_of_orders": [{"order": "parallel spins", "energy_meV_per_magnetic_atom": 0}, {"order": "spins opposed in none of the Pu–Pu pairs at 6.16 Å, all at 6.34 Å and half at 6.97 Å", "energy_meV_per_magnetic_atom": 0.2}, {"order": "spins opposed in none of the Pu–Pu pairs at 6.16 Å, none at 6.34 Å and half at 6.97 Å", "energy_meV_per_magnetic_atom": 0.6}, {"order": "spins opposed in none of the Pu–Pu pairs at 6.16 Å, none at 6.34 Å and all at 6.97 Å", "energy_meV_per_magnetic_atom": 1.1}, {"order": "spins opposed in all of the Pu–Pu pairs at 6.16 Å, all at 6.34 Å and half at 6.97 Å", "energy_meV_per_magnetic_atom": 2.2}]}, "structure": {"cell": {"a": 6.158, "b": 6.337, "c": 12.41, "beta": 117.08}, "sites": [["Cu", "4e", 0.5585, 0.1621, 0.1573], ["Pu", "2a", 0, 0, 0], ["Cl", "4e", 0.0635, 0.6806, 0.3277], ["Cl", "4e", 0.251, 0.169, 0.5012], ["Cl", "4e", 0.4145, 0.6755, 0.6619]], "relaxed_in": "r²SCAN+U+rVV10 (U = 3 eV on Cu)", "starting_structure": "a calculated one from the Alexandria database"}, "ground_state": {"method": "r²SCAN+U+rVV10", "program": "dft", "energy_above_hull_meV_per_atom": 25}, "notes_on_the_results": {"notes": ["By their coarse meshes of k-points, the list's energies can be several meV off.", "The crystal's relaxation moved far from the starting structure.", "The crystal's strongest bonds, judged by their lengths, formed chains before its relaxation, and now form a three-dimensional network.", "The magnetic order is undecided, since the lowest states are too close to rank with confidence. One of them has opposed spins and no net moment, and the values are for another.", "This is the lowest state found from 13 collinear starts. The list's distances and energies, per Pu, are from rougher runs with fewer k-points, on the structure relaxed from parallel spins. With the full k-points, and relaxed only where that promised a gain, the best other state of short period (spins opposed in none of the pairs at 6.16 Å, none at 6.34 Å and all at 6.97 Å) lies 1.1 meV per Pu higher. An order that turns over less often, as with two layers up and two down, or unevenly, as with one spin in four, lies closer to parallel spins, at +0.6 meV per Pu with the full k-points, but isn't counted as the best other state. The gap depends on the order: in r²SCAN+U+rVV10 and on the same k-points, another state, with opposed spins and no net moment, has a gap that is 0.06 eV wider. The list leaves out further states, from +2.3 up."]}}